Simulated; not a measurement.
{"formula": "Pt8Cu2Sn", "space_group": "C2/m", "property": "orbital make-up of the electronic states", "method": {"name": "r²SCAN, with Löwdin's projections of the states", "program": "our DFT code", "known_error": "In our tests on 61 crystals, our DFT code and VASP agreed within 0.05 eV on a centre and 1 point on a share nine times in ten, but another choice of orbitals often changes a share by 10 to 60% of itself, and typically moves a centre by 0.1 eV, or by 0.3 for an early metal's d and 0.7 for a metal's p."}, "notes": ["Our DFT code projects the states on free atoms' orbitals, made orthogonal by Löwdin's method, and our own script averages over energy, so counts and shares are approximate.", "A shell's centre is the mean energy of the middle 80% of its filled states, over all its element's atoms, and its marks are the means around their 10% and 90% points. Its count includes its share of the bonds, so a formally empty shell has one too.", "Energies are from the Fermi level, and states are counted down to −12 eV, or −17 for Sn 5s and Sn 5p. A shell may have gaps between its marks, so its centre is a mean and needn't be a level. Weight in a distant band can pull a mark far out, and the centre too.", "Densities of states are of both spins, and are converged to about 5%, except beside narrow peaks and in dips. Those at the Fermi level are averaged over about 0.1 eV, so beside a steep edge they take in its tail.", "The rest of the states lies in shells that aren't named, such as most elements' outer s, or in no orbital, as between the atoms. Most metals' empty p shells aren't projected on, so their neighbours' counts and shares take in part of that weight.", "These states are calculated without spin–orbit coupling, which would split Pt 5d and Sn 5p."], "structure": {"cell": {"a": 14.046, "b": 3.962, "c": 6.183, "beta": 105.55}, "sites": [["Pt", "4i", 0.0966, 0, 0.4557], ["Pt", "4i", 0.183, 0, 0.917], ["Pt", "4i", 0.357, 0, 0.8014], ["Pt", "4i", 0.4503, 0, 0.2769], ["Cu", "4i", 0.2729, 0, 0.3637], ["Sn", "2a", 0, 0, 0]], "relaxed_in": "r²SCAN", "starting_structure": "a calculated one from the Alexandria database"}, "values": {"filled_shells": {"Pt 5d": {"electrons_per_atom": 9.0, "centre_eV": -3.34, "lower_mark_eV": -5.9, "upper_mark_eV": -0.8}, "Cu 3d": {"electrons_per_atom": 9.7, "centre_eV": -2.33, "lower_mark_eV": -4.1, "upper_mark_eV": -1.0}, "Sn 5s": {"electrons_per_atom": 1.3, "centre_eV": -8.97, "lower_mark_eV": -10.8, "upper_mark_eV": -2.7}, "Sn 5p": {"electrons_per_atom": 2.6, "centre_eV": -5.25, "lower_mark_eV": -7.8, "upper_mark_eV": -1.7}}, "states_at_the_fermi_level_per_eV_per_atom": 0.75, "mean_states_per_eV_per_atom_in_ranges_from_the_fermi_level": {"−1.5 to 0 eV": 1.24, "−0.3 to 0 eV": 0.74, "0 to 0.3 eV": 0.61, "0 to 1.5 eV": 0.43}, "shares_at_the_fermi_level_percent": {"Pt 5d": 84, "Cu 3d": 5, "Sn 5p": 2, "Sn 5s": 1, "the rest": 8}, "states_at_the_fermi_level_per_eV_per_atom_of_its_element": {"Pt 5d": 0.87, "Cu 3d": 0.21, "Sn 5s": 0.068, "Sn 5p": 0.2}}, "ground_state": {"method": "r²SCAN", "program": "our DFT code", "energy_above_hull_meV_per_atom": 56, "magnetic_order": "none"}, "notes_on_the_results": {"notes": ["Within 1.5 eV of the Fermi level the density of states, per eV and atom and averaged over about 0.1 eV, is highest (1.58) at the lower end of that range. Within 1.5 eV of the Fermi level it is lowest (0.32) at the upper end of that range."]}, "run_times": {"this_property": ["Our DFT code, r²SCAN single point with density of states (11 atoms, 486 k-points, 3,179-point k-mesh for the density of states): 2.2 min on 16 vCPUs (Intel Xeon)."]}}